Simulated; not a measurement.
{"formula": "Ti2AuN", "space_group": "Cmcm", "property": "relaxed structure and formation energy", "method": {"name": "r²SCAN", "program": "our DFT code", "known_error": "On compounds other than oxides and halides in our tests, it missed measured formation enthalpies by 0.06 eV per atom and volumes by 1.6% on average. Its competing phases and elements may have used any of our builds. Put on one zero, their energies agreed within 0.13 meV per atom in nine of ten, but about one magnetic run in fifty ended in another state."}, "notes": ["A learned potential took the relaxation's first steps, and DFT finished it. No distortion of lower symmetry was looked for, except any that an order of spins or orbitals brings, so the crystal may be unstable against one.", "The values with spin–orbit coupling rest on a further run, with no atom moved. All the others leave it out. In our tests on six compounds, our DFT code and VASP differed by 0.01 eV per atom on average in the coupling's effect on the formation energy.", "The hull is built from a list of measured and predicted phases of these elements, in the same method. Most of those were relaxed by a learned potential and then loosely by DFT, which in a few left the potential's cell as it was.", "In our tests the cohesive energies of 22 transition metals missed by 0.4 eV per atom on average, and a compound carries its elements' errors in proportion.", "The states at the Fermi level are averaged over about 0.1 eV.", "A label such as Ti1 counts that element's sites, in the structure's order.", "The formation energy is relative to ω-Ti (lower in r²SCAN than its usual form), fcc Au and N₂ molecules.", "Our list of phases has no other structure of this formula, so none was compared."], "structure": {"cell": {"a": 2.998, "b": 16.557, "c": 4.278}, "sites": [["Ti", "4c", 0, 0.1143, 0.25], ["Ti", "4c", 0, 0.2851, 0.25], ["Au", "4c", 0, 0.45, 0.25], ["N", "4c", 0, 0.7003, 0.25]], "relaxed_in": "r²SCAN", "before_relaxation": {"source": "a calculated one from the Alexandria database", "space_group": "Cmcm", "cell": {"a": 3.014, "b": 16.691, "c": 4.307}, "sites": [["Ti", "4c", 0, 0.1146, 0.25], ["Ti", "4c", 0, 0.2845, 0.25], ["Au", "4c", 0, 0.4495, 0.25], ["N", "4c", 0, 0.7002, 0.25]]}}, "values": {"formation_energy_eV_per_atom": -1.259, "energy_above_hull_meV_per_atom": 0, "cohesive_energy_eV_per_atom": 5.65, "band_gap_eV": 0.0, "states_at_fermi_level_per_eV_per_atom": 0.36, "unenhanced_sommerfeld_coefficient_mJ_per_K2_per_mol_of_atoms": 0.84, "density_g_per_cm3": 9.6, "volume_Å3_per_atom": 13.27, "magnetic_order": "none", "formation_energy_with_spin_orbit_eV_per_atom": -1.278, "band_gap_with_spin_orbit_eV": 0.0, "states_at_fermi_level_with_spin_orbit_per_eV_per_atom": 0.36, "dimensions_of_bonding": 3, "is_polar": false, "nearest_neighbours_Å": {"Ti–N": 2.05, "Au–Au": 2.7}, "neighbours": {"Ti1": "2 N at 2.07 Å (93° apart), 6 Au (4 at 2.82 and 2 at 3.11 Å) and 7 Ti (1 at 2.83, 2 at 3.00 and 4 at 3.10 Å)", "Ti2": "4 N (2 at 2.05 and 2 at 2.15 Å), 1 Au at 2.73 Å and 11 Ti at 2.83 to 3.10 Å", "Au": "4 Au (2 at 2.70 and 2 at 3.00 Å) and 7 Ti (1 at 2.73, 4 at 2.82 and 2 at 3.11 Å)", "N": "6 Ti (2 at 2.05, 2 at 2.07 and 2 at 2.15 Å) [NTi₆ octahedron, angles 86 to 94°]"}, "lowest_mixture_of_other_formulas": [{"formula": "Ti6N5", "space_group": "C2/m", "share_of_atoms": 0.423, "formation_energy_eV_per_atom": -1.854, "structure_is_from": "Alexandria"}, {"formula": "Ti3AuN", "space_group": "Pm-3m", "share_of_atoms": 0.288, "formation_energy_eV_per_atom": -1.138, "structure_is_from": "Alexandria"}, {"formula": "TiAu2", "space_group": "Cmcm", "share_of_atoms": 0.288, "formation_energy_eV_per_atom": -0.489, "structure_is_from": "our own calculations"}], "energy_above_that_mixture_meV_per_atom": -6}, "notes_on_the_results": {"notes": ["Through its 2 N, Ti1 shares an edge with 1 Ti, and corners with 8 Ti (Ti–N–Ti 93 to 180°). Through its 4 N, Ti2 shares edges with 5 Ti, and corners with 10 Ti (Ti–N–Ti 94 to 180°). That count leaves out Au.", "The relaxed crystal is itself among the listed phases, one from Alexandria.", "No lower state came from starting with parallel or opposed spins."]}, "run_times": {"relaxation_and_ground_state": ["The learned potential PET-MAD, first guess at the structure, which DFT may not use (8 atoms): 16 s on 4 vCPUs (AMD EPYC).", "Our DFT code, r²SCAN single point, 9 runs (8 atoms): from 8 s (384 k-points, light settings) to 21 s (960 k-points) on 4 vCPUs (AMD EPYC), summing to 2.1 min.", "Our DFT code, r²SCAN single point, 4 runs (16 atoms, spin-polarised, light settings): from 13 s (168 k-points) to 21 s (192 k-points) on 16 vCPUs (AMD EPYC), summing to 64 s.", "Our DFT code, r²SCAN relaxation, 2 runs (8 atoms, 6 steps): 9 s (400 k-points) and 16 s (960 k-points) on 16 vCPUs (AMD EPYC).", "Our DFT code, r²SCAN single point with band energies (8 atoms, 450 k-points, bands at 346 k-points): 11 s on 16 vCPUs (AMD EPYC).", "Our DFT code, r²SCAN single point with density of states (8 atoms, 200 k-points, 1,600-point k-mesh for the density of states): 18 s on 4 vCPUs (AMD EPYC).", "Our DFT code, r²SCAN+SOC single point with density of states (8 atoms, 200 k-points, 1,600-point k-mesh for the density of states): 20 s on 16 vCPUs (AMD EPYC).", "Together these used 43 vCPU-minutes."]}}